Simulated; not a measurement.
{"title": "A matched pair for the selective deposition of Mo: Mo(cht)(CO)₃, with no inhibitor, on TiN(100) and on SiO₂", "precursor": "Mo(cht)(CO)₃ [tricarbonyl(cycloheptatriene)molybdenum]", "co-reactant": "H₂ [hydrogen]", "series": ["Selective deposition: Mo(cht)(CO)₃ [tricarbonyl(cycloheptatriene)molybdenum], with no inhibitor, on two surfaces. The first is each member in turn, and the second is amorphous SiO₂ with 4.1 OH per nm²", "Selective deposition: each precursor, with no inhibitor, on two surfaces. The first is bare TiN(100), and the second is amorphous SiO₂ with 4.1 OH per nm²"], "method": "Plane-wave PAW DFT, on periodic slabs. Learned potentials quenched any glass and proposed the poses and paths, and r²SCAN+rVV10 refined the lowest, so it gives the structures, bond lengths and charges. The other functionals' energies are single points on those structures, with hybrids only where the slab has a gap. A lower pose or path may exist, and only a few sorts of first reaction were searched.", "known_errors": "Such calculations failed our test of whether they predict a measured selectivity. A kinetic rule, which we fixed beforehand, turned their energies into a call of growth on one surface, on the other, or with no selectivity. It was right for 22 of 50 published cases (44%), where always saying “no selectivity” is right for 25. Of the 25 selective cases it got 6 and had 3 backwards, and it called 9 of the other 25 selective. Where all the functionals agreed it was right for 19 of 38. On 24 further cases it got 11, as does that same guess. This tests the slabs, the energies and that rule together, and says nothing of any one energy's accuracy. The simpler comparisons of rates that are given here weren't tested themselves, and neither they nor the methods' agreement should be read as a forecast of whether or where a film grows. Each surface is one small, ideal patch, which is taken to stay as it is. A rate is that of the most reactive site that was found, however scarce, so a face with few such sites can seem as reactive as one with many. Steps, grain boundaries, dirt, later reactions, the precursor's decomposition in the gas and the growth of nuclei are left out, so a ratio of first steps' rates isn't a film's selectivity. This method's transition states missed our check against measurements: r²SCAN+rVV10 put 18 of 19, mostly of small molecules on silicon and metals, lower against the gas than experiments do, and was off by 0.38 eV on average (76% of their mean size, or 3.7 decades in a rate at 250 °C), and rev-vdW-DF2 by 0.30 eV (59%). A second check judged r²SCAN+rVV10's mean errors by pass marks that we fixed beforehand. Its measurements are mostly of small molecules, and its desorptions mostly of weakly bound ones, near 200 K. The 55 free-energy barriers to desorption from metals were 22% off, mostly too high, which passes, but is no better than guessing one value for all (rev-vdW-DF2 was 30% off, mostly too low, and misses). Without Au and Ag r²SCAN+rVV10's error is 32%, which would miss. The 31 on bare oxides and graphite were 18% off, which passes (rev-vdW-DF2 was 29% off, and misses). The 20 prefactors of desorption were 1.5 decades off, mostly too high, which only just passes, but is no better than guessing one value for all. The 16 free-energy barriers to a first reaction on metals were 26% off, mostly too low, which misses (rev-vdW-DF2 was 26% off, mostly too low, and misses). The 14 free-energy barriers to a layer's decomposition on metals were 51% off, mostly too high, which misses, and is no better than guessing one value for all (rev-vdW-DF2 was 50% off, and misses). The worst was four times too high, in a perfect layer that left its fragments no free site, and 3 more layers gave no value. The 10 chances that a precursor reacts at a collision were 4.2 decades off, too high in 8, which misses, and is no better than guessing one value for all (rev-vdW-DF2 was 4.0 decades off, too high in 8, and misses). About half of those references are our estimates from the dose that saturates a face, whereas the calculation is for its best site. The 12 chances that H₂ or CH₄ reacts at a collision with a metal were 1.6 decades off, too high in 12, which passes (rev-vdW-DF2 was 1.0 decades off, too high in 10, and passes). The 43 full layers' densities were 27% off, which misses. On metals the outcome was right for 42 of 43 molecules that react on heating, and 18 of 27 that leave whole, which misses. Another 5 of its slowest cases hadn't ended. No rate was checked for a precursor of Mo, Ru or Hf, on a native oxide, or for any precursor on a layer. The SiO₂ slab isn't in its lowest form. The values here count from the slab as it was prepared, unless they say otherwise.", "definitions": "Energies are electronic ones, in eV, with no zero-point term. A binding energy, a top and a reaction energy count from the surface and the molecule apart, and are negative where they lie lower. A reaction's top is its highest saddle, or what stands in for one, and its products may lie higher still. Its barrier is that top above the whole molecule's bound state, as it's given. No barrier was searched between that state and the gas or a path's start, so the desorption barrier is taken as the binding's size. A reaction's values are those of the site where its path was followed, and its product may lie lower at another. A table of the fastest reaction's rates takes each method's own fastest at each temperature. A star marks what is bound to the surface, and ·H a molecule or ligand that has taken up a hydrogen.", "rates": {"about": "Rates are by transition-state theory, from each named method's energies on r²SCAN+rVV10's structures, with a value for each temperature. The spread is the range of the methods' logarithms. rev-vdW-DF2 and optB88-vdW are close kin, so their agreement shows little. Gases are ideal, with their translation, rigid rotation, symmetry number and spin. Calculated vibrations are r²SCAN+rVV10's harmonic ones, of the whole molecule and of the surface's light atoms that it engages. A small imaginary one counts as real, and any under 50 cm⁻¹ is raised to that. Estimated vibrations come from a rule of ours, which turns a gas's rigid motions into soft vibrations and is fitted to calculated ones, so their prefactors are only typical ones. On 919 calculated states, most of them outside that fit, it misses the free energy's thermal part by 12% on average (about 13-fold in a rate at 280 °C), and by far more with bulky ligands, so it's shifted to match a like calculated state where there is one. Where H₂ meets a precursor's fragment, the estimate for a top or an added product is instead the median of the like calculated ones, which misses those by 7% on average. Every site is taken to cover 0.2 nm², to match the calculated one, to ignore its neighbours and to trap each molecule that strikes it while it's empty. Desorption follows from that by detailed balance. “At once” marks a constant over kT/h, about 10¹³ s⁻¹, where this theory fails and no spread is given. A reaction's rate is how fast an unreacted site is converted for good, if that were its only reaction. A product can fall back until its by-product leaves, or until a further step uses it up, which is assumed to take a second. Only the time that a site spends unreacted is counted, so a rate can exceed that step's. An H atom that splits off an arriving molecule on a metal is assumed not to return. The rate includes the wait for a molecule, so it can't exceed the collisions, and methods that all reach that limit may still differ on the barrier. Tunnelling, other conformers and a weakly bound molecule's free gliding are left out, so the spread isn't the whole error. These are single steps on an ideal face, and not rates of growth.", "celsius": [150, 250, 350], "pressures_Pa": {"precursor": 10, "co-reactant": 100}}, "surfaces": {"TiN(100)": {"is": "bare TiN(100)", "work_function_eV": {"r²SCAN+rVV10": 2.79}}, "SiO₂": {"is": "amorphous SiO₂ with 4.1 OH per nm²", "note": "This is one patch of 1.5 nm² of one glass, whose sites differ from each other and from other patches'. It has strained small rings, and hollows about 5 Å deep.", "slab's_band_edges_from_the_vacuum_eV": {"r²SCAN+rVV10": {"highest_filled": -8.15, "lowest_empty": -1.93}, "HSE06-D3(BJ)": {"highest_filled": -9.09, "lowest_empty": -1.75}}}}, "precursor_on_the_clean_surfaces": {"TiN(100)": {"cell": "1.16 nm², 104 atoms before the gas, 3×3 k-points and 540 eV", "doubts": ["Some of these results are doubtful; see the notes after them."], "whole_molecule": {"held_by": "1 bond between its Mo and the face's N and 3 bonds between its C and the face's Ti", "shortest_distances_Å": {"its Mo to the face's N": 2.1, "its C to the face's Ti": 2.57}, "its_most_stretched_bond": "Mo–C, by 92%", "bader_charge_of_the_bound_molecule_e": -1.02, "binding_energy_eV": {"r²SCAN+rVV10": -2.32, "rev-vdW-DF2": -1.86, "optB88-vdW": -2.1, "spread": "0.46 eV (20%)"}, "vibrations": "calculated", "desorption": {"log10_prefactor_per_second_at_250_C": 19.4, "log10_rate_constant_per_second": {"r²SCAN+rVV10": [-7.8, -2.6, 0.9], "rev-vdW-DF2": [-2.3, 1.9, 4.7], "optB88-vdW": [-5.2, -0.4, 2.7], "spread": [5.5, 4.5, 3.8]}}}, "fastest_reaction_by_r²SCAN+rVV10_at_250_C": {"equation": "Mo(cht)(CO)₃ → Mo(cht)(CO)₂* + CO*", "doubts": ["Its top is the highest structure on the lowest way through all that DFT's search calculated, and may be no true saddle.", "Some of these results are doubtful; see the notes after them."], "sort": "scission of its Mo–CO bond", "lengths_at_its_top_Å": {"Mo–C, parting": 2.22}, "bader_charge_of_the_gas's_atoms_at_its_end_e": -1.18, "barrier_eV": {"r²SCAN+rVV10": 0.69, "rev-vdW-DF2": 0.59, "optB88-vdW": 0.6, "spread": "0.10 eV (14%)"}, "top_eV": {"r²SCAN+rVV10": -1.63, "rev-vdW-DF2": -1.27, "optB88-vdW": -1.5, "spread": "0.36 eV (22%)"}, "reaction_energy_eV": {"r²SCAN+rVV10": -2.63, "rev-vdW-DF2": -2.12, "optB88-vdW": -2.36, "spread": "0.51 eV (19%)"}, "vibrations": "calculated", "log10_prefactor_per_second_at_250_C": 13.5, "notes_on_the_results": {"doubts": ["An approximate top stands in for its transition state, so its rate is rough. By r²SCAN+rVV10 at 250 °C its product mostly falls back, so its rate rests on the assumed further step, and would be higher if that is quicker.", "Its reaction energy is that of a lower form of the product, to which no way was calculated."]}}, "other_reactions": [{"equation": "Mo(cht)(CO)₃ → MoC₁₀H₈O₃*, with new covalent bonds", "r²SCAN+rVV10": {"top_eV": -1.02, "reaction_energy_eV": -1.68}, "notes_on_the_results": {"doubts": ["At 250 °C its product mostly falls back."]}}, {"equation": "Mo(cht)(CO)₃ → C₁₀H₇MoO₃* + H*, by C–H scission, on the face's metal atoms", "r²SCAN+rVV10": {"reaction_energy_eV": -1.13}}, {"equation": "Mo(cht)(CO)₃ → C₁₀H₇MoO₃* + H*, by C–H scission, with the H going to the face's N", "doubts": ["Some of these results are doubtful; see the notes after them."], "r²SCAN+rVV10": {"reaction_energy_eV": -0.84}, "notes_on_the_results": {"doubts": ["At 250 °C its product mostly falls back.", "Its reaction energy is that of a lower form of the product, to which no way was calculated."]}}], "notes_on_the_results": {"doubts": ["The bound molecule has a bond far longer than in the gas (Mo–C, by 92%), so it's only loosely called whole. Its binding, and the barriers that count from it, are those of a molecule that has already opened or partly come apart."]}}, "SiO₂": {"cell": "1.45 nm², 101 atoms before the gas, 1×1 k-points and 540 eV", "doubts": ["The loss of its triene wasn't among the sorts that were searched, and might be faster than any that is given."], "whole_molecule": {"held_by": "2 hydrogen bonds between its O and the face's H", "shortest_distances_Å": {"its O to the face's H": 1.8}, "its_most_stretched_bond": "Mo–C, by 3%", "bader_charge_of_the_bound_molecule_e": 0.03, "binding_energy_eV": {"r²SCAN+rVV10": -1.15, "rev-vdW-DF2": -1.04, "optB88-vdW": -1.39, "HSE06-D3(BJ)": -1.27, "ωB97M-V": -1.16, "spread": "0.35 eV (30%)"}, "vibrations": "calculated", "desorption": {"log10_prefactor_per_second_at_250_C": 19.2, "log10_rate_constant_per_second": {"r²SCAN+rVV10": [6.8, 9.2, 10.8], "rev-vdW-DF2": [8.1, 10.3, 11.7], "optB88-vdW": [4.0, 6.9, 8.8], "HSE06-D3(BJ)": [5.3, 8.0, 9.8], "ωB97M-V": [6.7, 9.1, 10.7], "spread": [4.1, 3.4, 2.9]}}}, "fastest_reaction_by_r²SCAN+rVV10_at_250_C": {"equation": "O–H* + Mo(cht)(CO)₃ → O–Mo(CO)₃(cht·H)*", "doubts": ["Some of these results are doubtful; see the notes after them."], "sort": "addition of the face's O–H to its cht ligand and its Mo", "lengths_at_its_top_Å": {"O–H, parting": 1.39, "H–C, forming": 1.4, "Mo–O, forming": 3.32}, "bader_charge_of_the_gas's_atoms_at_its_end_e": 0.75, "barrier_eV": {"r²SCAN+rVV10": 1.2, "rev-vdW-DF2": 1.09, "optB88-vdW": 1.13, "HSE06-D3(BJ)": 1.25, "ωB97M-V": 1.19, "spread": "0.16 eV (13%)"}, "top_eV": {"r²SCAN+rVV10": 0.05, "rev-vdW-DF2": 0.05, "optB88-vdW": -0.26, "HSE06-D3(BJ)": -0.03, "ωB97M-V": 0.03, "spread": "0.31 eV"}, "reaction_energy_eV": {"r²SCAN+rVV10": -1.12, "rev-vdW-DF2": -1.01, "optB88-vdW": -1.33, "HSE06-D3(BJ)": -1.15, "ωB97M-V": -1.28, "spread": "0.32 eV (29%)"}, "vibrations": "calculated", "log10_prefactor_per_second_at_250_C": 13.8, "notes_on_the_results": {"doubts": ["By r²SCAN+rVV10 at 250 °C its product mostly falls back, so its rate rests on the assumed further step, and would be higher if that is quicker.", "A path with a saddle 0.14 eV lower was passed over, for its poorer product or its other stages."]}}, "other_reactions": [{"equation": "Mo(cht)(CO)₃ → Mo(cht)(CO)₂* + CO", "r²SCAN+rVV10": {"top_eV": 0.68, "reaction_energy_with_the_by_product_in_the_gas_eV": 0.73}}]}}, "co_reactant_on_the_clean_surface": {"TiN(100)": {"cell": "1.16 nm², 104 atoms before the gas, 3×3 k-points and 510 eV", "whole_molecule": {"held_by": "no bond or hydrogen bond, going by distances", "shortest_distances_Å": {"its H to the face's Ti": 2.24}, "bader_charge_of_the_bound_molecule_e": -0.02, "binding_energy_eV": {"r²SCAN+rVV10": -0.18, "rev-vdW-DF2": -0.12, "optB88-vdW": -0.13, "spread": "0.06 eV (33%)"}, "vibrations": "calculated", "desorption": {"log10_rate_constant_per_second": {"r²SCAN+rVV10": ["at once", "at once", "at once"], "rev-vdW-DF2": ["at once", "at once", "at once"], "optB88-vdW": ["at once", "at once", "at once"]}}}, "fastest_reaction_by_r²SCAN+rVV10_at_250_C": {"equation": "H₂ → H* + H*, on the face's metal atoms", "doubts": ["Some of these results are doubtful; see the notes after them."], "sort": "scission of its H–H bond on the face's metal atoms", "lengths_at_its_top_Å": {"H–H, parting": 1.4}, "bader_charge_of_the_gas's_atoms_at_its_end_e": -1.01, "barrier_eV": {"r²SCAN+rVV10": 1.18, "rev-vdW-DF2": 1.27, "optB88-vdW": 1.26, "spread": "0.09 eV (8%)"}, "top_eV": {"r²SCAN+rVV10": 1.01, "rev-vdW-DF2": 1.16, "optB88-vdW": 1.13, "spread": "0.15 eV (15%)"}, "reaction_energy_eV": {"r²SCAN+rVV10": 0.34, "rev-vdW-DF2": 0.64, "optB88-vdW": 0.52, "spread": "0.30 eV (88%)"}, "vibrations": "calculated", "log10_prefactor_per_second_at_250_C": 12.2, "notes_on_the_results": {"doubts": ["By r²SCAN+rVV10 at 250 °C its H could return within a second, so its rate holds only if that H is carried off."]}}, "log10_rate_of_the_fastest_reaction_per_site_per_second": {"r²SCAN+rVV10": [-7.3, -5.1, -3.6], "rev-vdW-DF2": [-9.1, -6.6, -4.8], "optB88-vdW": [-8.8, -6.3, -4.6], "spread": [1.8, 1.5, 1.2]}, "other_reactions": [{"equation": "H₂ → H* + H*, with one H going to the face's N", "r²SCAN+rVV10": {"top_eV": 0.68, "reaction_energy_eV": 0.59}, "notes_on_the_results": {"doubts": ["At 250 °C its product mostly falls back."]}}]}}, "comparison": {"about": "These are calculated steps on ideal slabs, and no forecast of whether or where a film grows, even where the methods agree. A rule that we built on such steps called 22 of 50 published cases of selective deposition rightly (44%), where always saying “no selectivity” gets 25. What follows comes from the same states as the rates above. The precursor's uptake is how often an empty site gains it for at least a second. Where the bound molecule stays that long, every collision is assumed to count, less any that a calculated saddle before that state turns back. Otherwise it's the collisions times the chance of its likeliest reaction that leaves its central atom there. It has a range where a product can fall back or carry that atom off, or where the whole molecule, if it ignored its neighbours, would fill most sites but leaves within a second, as the further step that uses that state up takes a second or no time. Where r²SCAN+rVV10 has a by-product leave within that second, its calculated exit is the further step, and gives no range.", "log10_of_the_precursor's_uptake_on_TiN(100)_over_that_on_SiO₂": {"r²SCAN+rVV10": [6.4, "5.8 to 8.5", "5.7 to 10.0"], "rev-vdW-DF2": ["5.8 to 7.6", "5.7 to 9.6", "3.5 to 11.0"], "optB88-vdW": ["0.0 to 3.7", "2.8 to 6.5", "2.8 to 7.9"], "spread": [6.4, 3.1, 3.1]}, "at_250_C": "By r²SCAN+rVV10, on TiN(100) the precursor binds by 2.3 eV and stays, and is assumed to be taken up at every collision, which is an upper limit, as any barrier on its way in is left out. On TiN(100) its bound state already has a bond far longer than in the gas, and so is partly reacted. On SiO₂ the precursor is taken up by reacting (O–H* + Mo(cht)(CO)₃ → O–Mo(CO)₃(cht·H)*), at about 10^-4 s⁻¹, or at about 10^-2 s⁻¹ if that product, which can fall back, is used up at once. On SiO₂ that reaction may have an easier way than the one that is given, so the rate may be too low. Its calculated uptake is at least tenfold faster on TiN(100) by all 3 methods."}, "run_times": {"about": "Measured hours of all the calculations that this pair draws on, most of which other records share. A card is a GPU.", "programs": ["dft", "dft", "PET-MAD-S 1.6.0", "simple-dftd3 1.7"], "r²SCAN+rVV10": {"core_hours": 1269.41, "card_hours": 2.23}, "rev-vdW-DF2": {"core_hours": 99.46}, "optB88-vdW": {"core_hours": 91.68}, "HSE06-D3(BJ)": {"core_hours": 26.84, "card_hours": 0.04}, "ωB97M-V": {"core_hours": 121.61, "card_hours": 0.1}, "searches, and other runs": {"core_hours": 318.58, "card_hours": 0.24}}}